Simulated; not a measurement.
{"formula": "Ba2HfZrSe6", "space_group": "Fm-3m", "property": "spin–orbit splittings at the band edges", "method": {"name": "r²SCAN with spin–orbit coupling", "program": "dft", "known_error": "In our tests on 11 semiconductors with no atom heavier than tellurium, r²SCAN's split-off energies were typically 5% under the measured ones (in Carrier and Wei, arXiv:cond-mat/0403409), while its gaps are usually too narrow, and its spin splittings have had only one test against measurement (Sakano et al., arXiv:1205.3005)."}, "notes": ["The bands, and so the gap, were made self-consistent with spin–orbit coupling, with no atom moved.", "The crystal has an inversion, which with time reversal keeps every level twofold, so no band's spins are split.", "The remaining notes are on the crystal's structure and ground state.", "With spin–orbit coupling a gap in r²SCAN+rVV10 is usually too narrow, so it needn't be nearer the real one than the gap without."], "caution": "The crystal's structure or ground state is in some doubt; see the notes after the results.", "structure": {"cell": {"a": 10.438}, "sites": [["Ba", "8c", 0.25, 0.25, 0.25], ["Hf", "4a", 0, 0, 0], ["Zr", "4b", 0.5, 0.5, 0.5], ["Se", "24e", 0.249, 0, 0]], "relaxed_in": "r²SCAN+rVV10", "starting_structure": "a calculated one from the Alexandria database"}, "values": {"r²SCAN_gap_without_the_coupling_eV": 0.48, "r²SCAN_gap_with_the_coupling_eV": 0.36, "valence_top_at": "Γ", "conduction_bottom_at": "Γ", "valence_split_off_energy_eV": 0.22, "valence_spin_splitting_meV": 0, "valence_spin_splitting_coefficient_α_eV_Å": 0, "conduction_split_off_energy_eV": 0.13, "conduction_spin_splitting_meV": 0, "conduction_spin_splitting_coefficient_α_eV_Å": 0}, "ground_state": {"method": "r²SCAN+rVV10", "program": "dft", "energy_above_hull_meV_per_atom": 90, "magnetic_order": "none"}, "notes_on_the_results": {"notes": ["Without the coupling, the valence edge at Γ is a threefold level. With it, the edge there is fourfold, counting spins, and a twofold level lies 216 meV lower, which is the split-off energy.", "Without the coupling, the conduction edge at Γ is a threefold level. With it, the edge there is fourfold, counting spins, and a twofold level lies 132 meV higher, which is the split-off energy.", "The remaining notes are on the crystal's structure and ground state.", "The crystal's relaxation began in space group Pmmn with 20 atoms in the primitive cell, and ended within 0.03 Å of the higher symmetry of space group Fm-3m.", "In r²SCAN+rVV10, a gap as narrow as this crystal's is often half the real one, or less."]}, "run_times": {"this_property": ["r²SCAN single point, 2 runs (10 atoms): 4 s (3×3×3 k-mesh) and 7 s (5×5×5 k-mesh) on 4 vCPUs (AMD EPYC).", "r²SCAN single point with band energies, 2 runs (10 atoms, 5×5×5 k-mesh): 6 s (bands at 2 k-points) and 9 s (bands at 32 k-points) on 4 vCPUs (AMD EPYC).", "r²SCAN+SOC single point with band energies (10 atoms, 4×4×4 k-mesh, with a search for the band edges over many further k-points): 10 s on 16 vCPUs (AMD EPYC).", "Together these used 4.4 vCPU-minutes."]}}